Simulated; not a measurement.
{"formula": "Rb2CdCl4", "space_group": "I4/mmm", "property": "effective masses", "method": {"name": "r²SCAN+rVV10 without spin–orbit coupling or phonons, as the bare bands' conductivity masses, averaged over each edge's carriers at 300 K", "program": "The DFT code and BoltzTraP2 26.3.1", "known_error": "In our tests against HSE06 with spin–orbit coupling, r²SCAN's mean masses were 8% off for the electrons of 12 semiconductors and 13% off for the holes of nine, which were mostly too light."}, "notes": ["A carrier's mass is the harmonic mean over directions.", "The distance to the next band is the least at one k-point, among the states within 0.1 eV of the edge.", "Coordinates of k are in the reciprocal axes of the conventional cell.", "The remaining notes are on the crystal's structure and ground state.", "The gap of a halide in r²SCAN+rVV10 is typically 25 to 35% too narrow, by our tests."], "caution": "The crystal's structure or ground state is in some doubt; see the notes after the results.", "values": {"electron_mass_mₑ": 0.51, "electron_masses_by_direction_mₑ": {"in the ab plane": 0.42, "along c": 0.91}, "electron_density_of_states_mass_mₑ": 0.52, "effective_density_of_conduction_states_at_300_K_per_cm3": 9.4e+18, "conduction_bottom_at": "Γ", "distance_to_the_next_conduction_band_eV": 1.92, "hole_mass_mₑ": 1.4, "hole_masses_by_direction_mₑ": {"in the ab plane": 0.93, "along c": 27}, "hole_density_of_states_mass_mₑ": 3.0, "effective_density_of_valence_states_at_300_K_per_cm3": 1.3e+20, "valence_top_at": "zone-boundary point k = (0.5, 0.5, 0)", "distance_to_the_next_valence_band_eV": 0.04}, "structure": {"cell": {"a": 5.17, "c": 16.116}, "sites": [["Rb", "4e", 0, 0, 0.3605], ["Cd", "2a", 0, 0, 0], ["Cl", "4c", 0, 0.5, 0], ["Cl", "4e", 0, 0, 0.1613]], "relaxed_in": "r²SCAN+rVV10", "starting_structure": "a calculated one from the Materials Project"}, "ground_state": {"method": "r²SCAN+rVV10", "program": "dft", "energy_above_hull_meV_per_atom": 16, "magnetic_order": "none"}, "notes_on_the_results": {"notes": ["The remaining notes are on the crystal's structure and ground state.", "Learned potentials relaxed some other structures of this formula and put them higher, and DFT didn't calculate them, so one may still be lower."]}, "run_times": {"this_property": ["r²SCAN+rVV10 single point with band energies, 3 runs (7 atoms, 75 k-points): from 6 s (bands at 1 k-point) to 13 s (bands at 63 k-points) on 4 vCPUs (AMD EPYC), summing to 29 s.", "r²SCAN+rVV10 single point with band energies, 4 runs (7 atoms, 75 k-points): from 7 s to 11 s (both of those: bands at 320 k-points) on 16 vCPUs (AMD EPYC), summing to 35 s.", "BoltzTraP2, band interpolation and Boltzmann transport (7 atoms, 5 bands, 488 irreducible k-points): 10 s on 4 vCPUs (AMD EPYC).", "Together these used 12 vCPU-minutes."]}}